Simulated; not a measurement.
{"formula": "La4BiSbS2", "space_group": "P2/m", "property": "relaxed structure and formation energy", "method": {"name": "r²SCAN+rVV10", "program": "dft"}, "notes": ["A learned potential took the relaxation's first steps, and DFT finished it. No distortion of lower symmetry was looked for, except any that an order of spins or orbitals brings, so the crystal may be unstable against one.", "The values with spin–orbit coupling rest on a further run, with no atom moved. All the others leave it out.", "The hull is built from a list of measured and predicted phases of these elements, in the same method. Most of those were relaxed by a learned potential and then loosely by DFT, which in a few left the potential's cell as it was.", "Without spin–orbit coupling, which lowers free atoms of Tl, Pb, Bi and Po, the cohesive energy is too high.", "The states at the Fermi level are averaged over about 0.1 eV.", "A label such as La1 counts that element's sites, in the structure's order.", "Our list of phases has no other structure of this formula, so none was compared."], "values": {"formation_energy_eV_per_atom": -1.886, "energy_above_hull_meV_per_atom": 53, "cohesive_energy_eV_per_atom": 5.44, "band_gap_eV": 0.0, "states_at_fermi_level_per_eV_per_atom": 0.48, "unenhanced_sommerfeld_coefficient_mJ_per_K2_per_mol_of_atoms": 1.12, "density_g_per_cm3": 6.54, "volume_Å3_per_atom": 30.17, "magnetic_order": "none", "formation_energy_with_spin_orbit_eV_per_atom": -1.885, "band_gap_with_spin_orbit_eV": 0.0, "states_at_fermi_level_with_spin_orbit_per_eV_per_atom": 0.48, "dimensions_of_bonding": 3, "is_polar": false, "nearest_neighbours_Å": {"La–S": 3.01, "La–Sb": 3.2, "La–Bi": 3.22}, "neighbours": {"La1": "3 S (1 at 3.01 and 2 at 3.03 Å), 2 Sb at 3.20 Å and 1 Bi at 3.22 Å", "La2": "3 S (2 at 3.01 and 1 at 3.04 Å), 1 Sb at 3.20 Å and 2 Bi at 3.22 Å", "Bi": "6 La at 3.22 Å [octahedron, angles 86 to 94°]", "Sb": "6 La at 3.20 Å [octahedron, angles 86 to 94°]", "S1": "6 La (4 at 3.03 and 2 at 3.04 Å) [SLa₆ octahedron, angles 86 to 94°]", "S2": "6 La at 3.01 Å [SLa₆ octahedron, angles 86 to 94°]"}, "lowest_mixture_of_other_formulas": [{"formula": "LaS", "space_group": "Fm-3m", "share_of_atoms": 0.5, "formation_energy_eV_per_atom": -2.466, "structure_is_from": "the Materials Project"}, {"formula": "LaBi", "space_group": "Fm-3m", "share_of_atoms": 0.25, "formation_energy_eV_per_atom": -1.305, "structure_is_from": "the Materials Project"}, {"formula": "LaSb", "space_group": "Fm-3m", "share_of_atoms": 0.25, "formation_energy_eV_per_atom": -1.52, "structure_is_from": "the Materials Project"}], "energy_above_that_mixture_meV_per_atom": 53}, "structure": {"cell": {"a": 7.6, "b": 4.41, "c": 7.644, "beta": 109.61}, "sites": [["La", "2m", 0.2718, 0, 0.7545], ["La", "2n", 0.2741, 0.5, 0.2607], ["Bi", "1a", 0, 0, 0], ["Sb", "1f", 0, 0.5, 0.5], ["S", "1e", 0.5, 0.5, 0], ["S", "1g", 0.5, 0, 0.5]], "relaxed_in": "r²SCAN+rVV10", "before_relaxation": {"source": "a calculated one from the Alexandria database", "space_group": "P2/m", "cell": {"a": 7.648, "b": 4.42, "c": 7.648, "beta": 109.49}, "sites": [["La", "2m", 0.2734, 0, 0.7543], ["La", "2n", 0.2763, 0.5, 0.2619], ["Bi", "1a", 0, 0, 0], ["Sb", "1f", 0, 0.5, 0.5], ["S", "1e", 0.5, 0.5, 0], ["S", "1g", 0.5, 0, 0.5]]}}, "notes_on_the_results": {"notes": ["Through its 3 S, each La shares edges with 3 La, and corners with 9 La (La–S–La 93 to 180°). That count leaves out Bi and Sb.", "The formation energy is relative to double hcp La, rhombohedral Bi, rhombohedral Sb and orthorhombic S₈.", "No lower state came from starting with parallel spins."], "on_the_method": {"known_error": "On compounds with a large volume per atom in our tests, it missed measured formation enthalpies by 0.06 eV per atom and volumes by 1.7% on average. Its competing phases and elements may have used any of our builds. Put on one zero, their energies agreed within 0.13 meV per atom in nine of ten, but about one magnetic run in fifty ended in another state."}}, "run_times": {"relaxation_and_ground_state": ["The learned potential PET-MAD, first guess at the structure, which DFT may not use (8 atoms): 8 s on 4 vCPUs (AMD EPYC).", "r²SCAN+rVV10 single point, 2 runs (8 atoms): 13 s (128 k-points, light settings) and 18 s (36 k-points, spin-polarised) on 4 vCPUs (AMD EPYC).", "r²SCAN+rVV10 single point, 3 runs (8 atoms): from 6 s (128 k-points, spin-polarised, light settings) to 12 s (384 k-points) on 16 vCPUs (AMD EPYC), summing to 27 s.", "r²SCAN+rVV10 relaxation (8 atoms, 144 k-points, 4 steps): 12 s on 16 vCPUs (AMD EPYC).", "r²SCAN+rVV10 single point with band energies (8 atoms, 200 k-points, bands at 269 k-points): 18 s on 16 vCPUs (AMD EPYC).", "r²SCAN+rVV10 single point with density of states (8 atoms, 80 k-points, 640-point k-mesh for the density of states): 17 s on 16 vCPUs (AMD EPYC).", "r²SCAN+rVV10+SOC single point with density of states (8 atoms, 80 k-points, 640-point k-mesh for the density of states): 40 s on 16 vCPUs (AMD EPYC).", "Together these used 33 vCPU-minutes."]}}